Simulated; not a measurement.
{"formula": "Ag6VF12", "space_group": "R-3", "property": "a calculation that gave no result", "of": {"calculation": "a fit to the energies of spin orders", "settings": {"transition": "Néel"}}, "method": {"name": "a fit to the energies of spin orders, for the crystal as relaxed in r²SCAN", "program": "The DFT code for the ground state"}, "notes": ["The remaining notes are on the crystal's structure and ground state.", "r²SCAN can choose the wrong magnetic order, or give one to a crystal that really has none."], "caution": "The crystal's structure or ground state is in some doubt; see the notes after the results.", "structure": {"cell": {"a": 10.059, "c": 9.726}, "sites": [["Ag", "18f", 0.0363, 0.2471, 0.6485], ["V", "3a", 0, 0, 0], ["F", "18f", 0.0169, 0.2276, 0.3947], ["F", "18f", 0.0501, 0.1683, 0.8949]], "relaxed_in": "r²SCAN", "starting_structure": "a calculated one from the Alexandria database"}, "ground_state": {"method": "r²SCAN", "program": "dft", "energy_above_hull_meV_per_atom": 17, "magnetic_order": "antiferromagnetic"}, "notes_on_the_results": {"notes": ["The calculation in r²SCAN gave no ordering temperature. The couplings were to be fitted to the energies of collinear orders. 6 runs were made, in cells of up to 38 atoms, of which 3 are left out, for moments that changed their sizes or directions. The k-meshes have 36 to 50 points. That leaves too few to fix the couplings, so there are no values. Spins that turn over or change size with their order don't follow a Heisenberg model.", "The remaining notes are on the crystal's structure and ground state.", "Without a U, the gap in r²SCAN of a compound with moments on an open d shell can be several times too narrow."]}, "run_times": {"this_calculation": ["r²SCAN single point, 6 runs (38 atoms, spin-polarised): from 16 s (50 k-points) to 2.8 min (40 k-points) on 16 vCPUs, summing to 5.7 min."]}}